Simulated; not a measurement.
{"formula": "MnPtSn", "space_group": "F-43m", "property": "relaxed structure and ground state", "method": {"name": "revPBE", "program": "dft", "in_general": "The crystal is relaxed with density functional theory in a plane-wave PAW code, using revPBE, a GGA functional, with spin. DFT starts from a learned potential's guess (PET-MAD or PET-OMat) where that lies near the starting structure, and from the starting structure too where the guess goes far. A few collinear magnetic orders are tried wherever a moment survives, and the relaxation keeps the starting symmetry unless such an order lowers it. All this is at 0 K, for perfectly ordered crystals, without zero-point energy, spin–orbit coupling, a Hubbard U or long-range dispersion forces."}, "values": {"volume_Å3_per_atom": 20.47, "density_g_per_cm3": 9.97, "formation_energy_eV_per_atom": -0.353, "band_gap_eV": 0.0, "magnetic_order": "ferromagnetic", "net_spin_moment_μB_per_formula_unit": 3.77, "largest_atomic_spin_moment_μB": 3.85}, "structure": {"cell": {"a": 6.262}, "sites": [["Mn", "4a", 0, 0, 0], ["Pt", "4c", 0.25, 0.25, 0.25], ["Sn", "4b", 0.5, 0.5, 0.5]], "relaxed_in": "revPBE", "starting_structure": "a measured one from the Crystallography Open Database", "before_relaxation": {"space_group": "F-43m", "cell": {"a": 6.263}, "sites": [["Mn", "4a", 0, 0, 0], ["Pt", "4c", 0.25, 0.25, 0.25], ["Sn", "4b", 0.5, 0.5, 0.5]]}}, "measured": ["Measured at an unlisted temperature: a = 6.263 Å (Masumoto and Watanabe, Transactions of the Japan Institute of Metals, 1973; COD 1522488). The relaxed volume is 0.1% smaller."], "notes_on_the_results": {"notes": ["Relaxed MnPtSn: space group F-43m, 3 atoms in the primitive cell, 20.47 Å³ per atom, 9.97 g/cm³", "Neighbours: Mn has 4 Pt at 2.71 Å and 6 Sn at 3.13 Å. Pt has 4 Sn at 2.71 Å and 4 Mn at 2.71 Å. Sn has 4 Pt at 2.71 Å and 6 Mn at 3.13 Å.", "Formation energy: −0.353 eV per atom, from α-Mn (space group I-43m, taken as ferrimagnetic, unlike the real metal), fcc Pt (space group Fm-3m) and grey Sn (space group Fd-3m).", "Magnetism: ferromagnetic, with a net moment of 3.77 μB per formula unit (μ₀M = 0.716 T). The moments within atomic spheres, whose radii are about 0.4 of each atom's shortest bond and so grow with it, are Mn 3.85, Pt 0.04, Sn −0.09 μB.", "This is the lowest state found from five collinear starts. On the structure relaxed from parallel spins, rougher runs with fewer k-points give the states these energies in meV per Mn, by the share of Mn–Mn pairs that are opposed: parallel, 0; 1/4 at 4.43 Å and half at 6.26 Å, +10.2; half at 4.43 Å and all at 6.26 Å, +47; 2/3 at 4.43 Å and none at 6.26 Å, +61. With each relaxed and with the full k-points, the best other state of short period lies 47 meV per Mn higher. An order that turns over less often, as with two layers up and two down, or unevenly, as with one spin in four, lies closer to parallel spins, at +17.7 meV per Mn with the full k-points, but isn't counted as the best other state. The list leaves out further states, from +64 up.", "Band gap (revPBE): none, so it is a metal. The density of states at the Fermi level, averaged over about 0.1 eV, is 0.68 per eV per atom. Its spin polarisation is 30%, in favour of the minority spin."]}, "run_times": {"this_calculation": ["revPBE single point, 7 runs (spin-polarised): from 5 s (3 atoms, 6×6×6 k-mesh) to 20 s (6 atoms, 864 k-points) on 4 vCPUs (Intel Xeon), summing to 92 s.", "revPBE single point (12 atoms, 1,024 k-points, spin-polarised): 20 s on 16 vCPUs (AMD EPYC).", "revPBE relaxation, 4 runs (spin-polarised): from 11 s (3 atoms, 9×9×9 k-mesh, 4 steps) to 33 s (3 atoms, 15×15×15 k-mesh, 4 steps) on 4 vCPUs (Intel Xeon), summing to 83 s.", "revPBE relaxation (12 atoms, 169 k-points, spin-polarised, 4 steps): 9 s on 16 vCPUs (AMD EPYC).", "revPBE single point with band energies (3 atoms, 16×16×16 k-mesh, bands at 132 k-points, spin-polarised): 19 s on 4 vCPUs (Intel Xeon).", "Together these used 21 vCPU-minutes."]}}